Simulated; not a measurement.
{"formula": "PtCuSb4", "space_group": "P2_1/c", "property": "optical response and colour of a metal", "method": {"name": "r²SCAN", "program": "dft", "known_error": "In our tests on 21 metals, its reflectance near 633 nm missed the measured one by 4 percentage points in the median, but by 19 to 28 in copper, TiN and AuAl₂, and in an earlier test by 38 in VN."}, "notes": ["The spectrum is that of independent particles, without local fields or spin–orbit coupling. The free electrons' damping isn't calculated, but taken as 0.1 eV. The transitions between bands are smeared by 0.1 eV, and their lifetimes, which would smooth peaks and dips, are left out.", "A reflectance is a flat surface's at normal incidence, and the colour is that of its mirror reflection in daylight. They and ε are means over polarisations. The film is free-standing and has that mean ε, and the sunlight is AM1.5G. The sphere is far smaller than the wavelength, and a value for a range is a mean over photon energy. The dip is the lowest clear local minimum from 390 to 750 nm, and its place is only rough.", "The lowest plasmon is taken as the first energy at which ε₁ rises through zero with an ε₂ under 2, or under 5 if that zero is sharp. The strongest peak of energy loss can lie far higher. Over 8 eV ε₁ often grazes zero, so the plasmon can be many eV wide, and another zero could have counted. Its energy hasn't been tested against measurement."], "values": {"unscreened_plasma_energy_of_free_electrons_eV": 4.06, "least_unscreened_plasma_energy_over_polarisations_eV": 3.87, "polarisation_of_plasmon_and_onset": "none, as they are those of the mean ε", "lowest_plasmon_eV": 16.37, "interband_onset_eV": null, "reflectance_percent": {"450 nm": 62, "550 nm": 59, "633 nm": 61, "650 nm": 61}, "permittivity_at_633_nm": {"ε1": -1.0, "ε2": 31}, "dip_in_reflectance": {"wavelength_nm": 510, "reflectance_percent": 58}, "interband_ε2": {"0.5 eV": 41, "0.75 eV": 29, "1 eV": 37, "1.25 eV": 42, "1.5 eV": 38, "2 eV": 30, "3 eV": 21, "5 eV": 6.7}, "plasmonic_quality_−ε1/ε2_at_633_nm": 0.03, "colour_CIELAB": {"L*": 82, "a*": 2, "b*": -2, "C*": 3}, "sunlight_absorbed_by_an_opaque_piece_percent": 39, "daylight_through_a_10_nm_film_percent": 15, "width_of_hyperbolic_range_eV": 0.0, "absorption_of_a_small_sphere_in_water_um2_per_um3": {"400 to 700 nm": 10, "700 to 1350 nm": 3.4}, "mean_interband_ε2_from_800_to_2500_nm": 37}, "structure": {"cell": {"a": 6.469, "b": 6.501, "c": 6.495, "beta": 89.76}, "sites": [["Pt", "2a", 0, 0, 0], ["Cu", "2d", 0.5, 0, 0.5], ["Sb", "4e", 0.1278, 0.1249, 0.6257], ["Sb", "4e", 0.3744, 0.6302, 0.6268]], "relaxed_in": "r²SCAN", "starting_structure": "a calculated one from the Alexandria database"}, "ground_state": {"method": "r²SCAN", "program": "dft", "energy_above_hull_meV_per_atom": 74, "magnetic_order": "none"}, "notes_on_the_results": {"notes": ["The free electrons' plasma energy is 4.06 eV (4.2 at 33° from c, 4.1 along b and 3.9 at 33° from a). The mean ε₁ first rises through zero at 0.73 eV, but with an ε₂ of 34 that is too damped to count as a plasmon. The lowest zero that is sharp, or has little loss, is the plasmon at 16.37 eV.", "Up to 8 eV, the mean ε₂ of the transitions between bands has a local peak of 42 at 1.2 eV. It is already over 1 at 0.3 eV, the lowest energy that is looked at, so no onset is given. A clear window, in which it stays under 1 just above the plasmon, is looked for only where the plasmon lies under 5 eV.", "At 633 nm, by axis, ε is −4.9 + 29i nearly perpendicular to the ab plane, 0.17 + 30i along b and 1.6 + 34i at 7° from a. Depending on the polarisation, the reflectance runs from 60 to 63%, a contrast of 3 points.", "The absorption of a small sphere of it in water has no strong, clear peak between 0.5 and 5 eV, but rises to 79 μm² per μm³ by 5 eV. The sphere's plasmon needs ε₁ near −3.5 and a small ε₂.", "From 1.68 eV to 2.26 eV, ε₁ is negative for one polarisation and positive for another, and that is the widest of several such stretches. But to count as hyperbolic it has to be larger in size than ε₂ in both, and no such range is 0.05 eV wide. Within that stretch it comes nearest at 1.83 eV, where ε is −4.4 + 34i along c and 4.6 + 35i along a."]}, "run_times": {"this_property": ["r²SCAN single point with independent-particle optics (12 atoms, 240 k-points, 120-point k-mesh for the optics, 187 bands, k·p interpolation between the k-points): 1.8 min on 16 vCPUs (Intel Xeon)."]}}